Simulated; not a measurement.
{"material": "amorphous Si₇₈B₂₂ oxide", "nominal_atomic_percent": {"B": 7.61, "O": 65.4, "Si": 26.99}, "how_its_cells_were_made": "The learned potential PET-MAD-S 1.6 cooled 6 melts of about 103 atoms (starting temperature 4300 to 4500 K) at 120 K/ps, with its pressure corrected to DFT's, to 45% of their starting temperature, and then to 300 K in a few ps. VASP, in r²SCAN+rVV10 without spin, then relaxed each glass's atoms and volume at 0 K. Springs kept the hot anions from pairing. So fast a quench leaves more disorder than a real glass has, and the composition may really crystallise or unmix.", "caution": "Some of these results are doubtful; see the notes after them.", "cell": "Number 5 of 6. One cell's values scatter about the glass's.", "atoms_in_the_cell": {"B": 8, "O": 68, "Si": 28}, "structure": {"method": "A learned potential's quench, last relaxed in r²SCAN+rVV10 by our DFT code.", "cubic_cell_side_angstrom": 11.445, "positions_angstrom": {"B": [[3.4, 3.85, 7.04], [6.03, 8.34, 3.11], [2.86, 5.91, 3.43], [11.43, 10.65, 8.82], [8.22, 8.34, 3.85], [9.36, 2.07, 3.15], [5.68, 4.8, 10.76], [4.65, 9.33, 6.12]], "O": [[4.36, 8.98, 4.99], [5.94, 6.97, 3.15], [8.81, 8.24, 2.62], [7.74, 5.35, 2.16], [6.72, 5.58, 11.18], [8.96, 6.67, 0.39], [8.75, 7.88, 5.03], [3.6, 0.93, 7.76], [4.06, 9.32, 9.87], [1.14, 1.72, 9.39], [5.83, 1.55, 8.83], [10.54, 0.27, 8.87], [1.11, 9.52, 5.6], [8.93, 4.03, 0.25], [3.39, 6.88, 2.62], [8.02, 9.03, 7.44], [1.51, 5.73, 3.57], [9.48, 0.98, 3.97], [6.27, 8.15, 9.09], [3.0, 5.14, 6.85], [10.5, 8.61, 0.6], [5.33, 4.5, 2.17], [5.98, 3.51, 10.42], [1.67, 1.76, 0.55], [1.17, 8.05, 2.39], [2.2, 0.41, 5.7], [2.23, 6.01, 9.23], [10.65, 6.47, 2.37], [6.78, 4.75, 4.43], [2.27, 11.04, 10.67], [3.2, 2.89, 6.07], [10.52, 8.49, 6.89], [2.28, 6.55, 0.33], [7.24, 10.5, 9.63], [4.42, 5.33, 10.68], [8.89, 3.26, 3.65], [4.03, 3.49, 8.21], [3.67, 4.96, 4.0], [7.56, 1.37, 10.83], [8.4, 3.67, 6.22], [6.99, 8.94, 3.89], [3.98, 7.37, 7.98], [10.39, 2.21, 10.69], [9.09, 10.33, 5.47], [5.38, 9.1, 2.19], [5.74, 0.23, 2.93], [7.98, 2.9, 8.68], [8.9, 8.54, 9.88], [3.62, 1.8, 10.23], [4.39, 2.39, 3.4], [10.42, 2.74, 8.03], [7.08, 10.7, 0.9], [4.54, 10.96, 0.57], [9.35, 10.8, 11.16], [6.78, 2.13, 4.57], [8.78, 1.21, 6.63], [2.03, 4.11, 10.93], [0.04, 3.71, 1.16], [11.29, 9.64, 9.73], [4.92, 9.66, 7.36], [2.7, 3.74, 1.95], [0.0, 7.37, 4.76], [4.74, 0.77, 5.37], [9.67, 1.96, 1.82], [2.94, 8.99, 0.79], [0.99, 10.64, 7.89], [1.48, 7.28, 7.02], [11.15, 0.39, 5.9]], "Si": [[9.08, 8.91, 6.24], [7.71, 3.46, 4.75], [7.63, 9.05, 9.01], [0.46, 8.13, 6.1], [7.79, 11.22, 11.0], [5.68, 10.62, 1.7], [0.45, 6.92, 3.3], [10.02, 9.39, 10.72], [1.0, 10.97, 6.29], [2.66, 6.45, 7.75], [4.01, 3.84, 2.87], [10.11, 2.99, 0.63], [1.59, 3.36, 0.84], [8.08, 5.36, 0.59], [3.44, 1.27, 6.19], [4.78, 8.6, 8.64], [9.74, 7.51, 1.52], [2.16, 1.21, 10.56], [8.91, 2.64, 7.38], [3.47, 10.07, 11.19], [9.6, 0.4, 5.48], [4.28, 1.97, 8.78], [6.89, 2.36, 9.73], [6.38, 5.44, 3.01], [5.45, 1.36, 4.04], [10.97, 1.79, 9.24], [2.8, 5.5, 10.65], [2.47, 7.65, 1.5]]}}, "density": {"method": "The volume that VASP's r²SCAN+rVV10 gave after the learned potential's quench.", "known_error": "It was 4% from the measured density (root mean square) in 45 oxide glasses and dense films.", "g_per_cm3": 2.17}, "thermal_conductivity": {"method": "Calculated by the harmonic theory of Allen and Feldman, in r²SCAN+rVV10 without spin, by our plane-wave PAW DFT code. That relaxed the cell's atoms again at its volume, to 0.003 eV/Å, and found its force constants by perturbation theory, at 500 eV and Γ. They were interpolated to 4×4×4 wavevectors, with the long-ranged forces of the Born charges. A mode's diffusivity sums its couplings to the others by the heat flux, and we gave that sum's delta function a Gaussian's standard deviation of 1.5 meV, which is four spacings of the lower half of the modes. The modes have Bose–Einstein statistics, and the structure is frozen at every temperature. Anharmonicity, the long free paths of sound waves, any electrons' heat and a film's interfaces are left out.", "known_error": "It usually reads low, and it failed its check on films. For about 55 bulk oxide glasses at room temperature, it gave a median 0.8 of the measured value, and 0.65 to 1.1 for eight in ten. About a quarter of those were measured as diffusivities, which we multiplied by our own heat capacities. For 19 oxide and nitride films the median was 0.8 too, but that range was 0.5 to 1.6, and it predicted the changes between one laboratory's films no better than assuming none. In–Zn and In–Ga–Zn oxides read 0.45 to 0.75, and no oxide of Hf or Zr could be checked. Other temperatures are nearly unchecked, and the cold values can be much lower still, as Si₃N₄'s was at 100 K.", "at_300_k_w_per_m_k": 0.85, "along_x_y_and_z_at_300_k_w_per_m_k": [0.855, 0.807, 0.887], "by_temperature_w_per_m_k": {"100 K": 0.425, "150 K": 0.588, "200 K": 0.702, "250 K": 0.786, "300 K": 0.85, "400 K": 0.939, "500 K": 0.997, "600 K": 1.04}}, "dielectric_response": {"method": "Perturbation theory in r²SCAN+rVV10 by our DFT code, on a shifted 2×2×2 mesh, with the ions' part from the harmonic modes at Γ. One soft mode can dominate that part in a cell.", "known_error": "These weren't themselves checked against measurements. In 356 oxide cells both constants were a median 2% above those of a method in VASP, whose static constant erred by about 25% against measured oxides. That one was 1.6 to 1.8 times too high for five of nine films with much La or Zr, and only 0.4 to 0.6 of the four highest measured constants, those of Nb₂O₅, SrTa₂O₆, LaLuO₃ and a bismuth borate.", "electronic_dielectric_constant": 2.15, "static_dielectric_constant": 3.77, "mean_born_charges_e": {"B": 2.15, "O": -1.58, "Si": 3.24}}, "notes_on_the_results": {"caution": ["In this cell, as last relaxed in r²SCAN+rVV10 by our DFT code, boron has only two neighbours within 2 Å at 1 of 8 sites. The learned potential's fast quench often leaves such atoms, which a real glass needn't have. In r²SCAN+rVV10, cells with them typically have a harmonic mode at 1,800 to 2,100 cm⁻¹, which cells without them lack."]}, "run_times": ["r²SCAN+rVV10 relaxation, perturbation theory with a field and Allen–Feldman sums in our DFT code (104 atoms): 491 s on 16 vCPUs (AMD EPYC)."]}